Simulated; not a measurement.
{"formula": "W6Mo", "space_group": "R-3", "property": "Bader charges", "method": {"name": "r²SCAN, with Bader's analysis of the density", "program": "our DFT code", "known_error": "In our tests on over 100 crystals, our DFT code's and VASP's mean charges of an element differed by 0.01 e in the median, and by about 0.3 e at most, in perchlorates, where our DFT code's match a calculation with all the electrons."}, "notes": ["A Bader charge is not an oxidation state: in a salt it's usually smaller, and in an alloy it also counts how the atoms share the space.", "Our own script averages the atoms' charges, and gives any maximum of the density on a bond between two like atoms of a non-metal or metalloid to those atoms.", "Electrons between the atoms, as in an electride, count as an atom's unless the density has a maximum there.", "The values leave out spin–orbit coupling."], "structure": {"cell": {"a": 11.846, "c": 2.743}, "sites": [["W", "18f", 0.0476, 0.2381, 0.6677], ["Mo", "3a", 0, 0, 0]], "relaxed_in": "r²SCAN", "starting_structure": "a calculated one from the Alexandria database"}, "values": {"mean_charges_e": {"W": -0.03, "Mo": 0.16}, "mean_basin_volumes_Å3": {"W": 16.1, "Mo": 14.8}}, "ground_state": {"method": "r²SCAN", "program": "our DFT code", "energy_above_hull_meV_per_atom": 4, "magnetic_order": "none"}, "run_times": {"this_property": ["Our DFT code, r²SCAN single point with Bader charges (7 atoms, 1,000 k-points): 34 s on 4 vCPUs (AMD EPYC)."]}}